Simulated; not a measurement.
{"formula": "ZrSn", "space_group": "Pnma", "property": "orbital make-up of the electronic states", "method": {"name": "r²SCAN, with Löwdin's projections of the states", "program": "our DFT code", "known_error": "In our tests on 61 crystals, our DFT code and VASP agreed within 0.05 eV on a centre and 1 point on a share nine times in ten, but another choice of orbitals often changes a share by 10 to 60% of itself, and typically moves a centre by 0.1 eV, or by 0.3 for an early metal's d and 0.7 for a metal's p."}, "notes": ["Our DFT code projects the states on free atoms' orbitals, made orthogonal by Löwdin's method, and our own script averages over energy, so counts and shares are approximate.", "A shell's centre is the mean energy of the middle 80% of its filled states, over all its element's atoms, and its marks are the means around their 10% and 90% points. Its count includes its share of the bonds, so a formally empty shell has one too.", "Energies are from the Fermi level, and states are counted down to −17 eV. A shell may have gaps between its marks, so its centre is a mean and needn't be a level. Weight in a distant band can pull a mark far out, and the centre too.", "Densities of states are of both spins, and are converged to about 5%, except beside narrow peaks and in dips. Those at the Fermi level are averaged over about 0.1 eV, so beside a steep edge they take in its tail.", "The rest of the states lies in shells that aren't named, such as most elements' outer s, or in no orbital, as between the atoms. Most metals' empty p shells aren't projected on, so their neighbours' counts and shares take in part of that weight.", "These states are calculated without spin–orbit coupling, which would split Sn 5p."], "values": {"filled_shells": {"Zr 4d": {"electrons_per_atom": 3.2, "centre_eV": -2.04, "lower_mark_eV": -5.6, "upper_mark_eV": -0.5}, "Sn 5s": {"electrons_per_atom": 1.3, "centre_eV": -8.29, "lower_mark_eV": -10.1, "upper_mark_eV": -5.1}, "Sn 5p": {"electrons_per_atom": 2.9, "centre_eV": -3.25, "lower_mark_eV": -6.4, "upper_mark_eV": -1.4}}, "states_at_the_fermi_level_per_eV_per_atom": 0.2, "mean_states_per_eV_per_atom_in_ranges_from_the_fermi_level": {"−1.5 to 0 eV": 0.56, "−0.3 to 0 eV": 0.26, "0 to 0.3 eV": 0.34, "0 to 1.5 eV": 0.73}, "shares_at_the_fermi_level_percent": {"Zr 4d": 83, "Sn 5p": 11, "Sn 5s": 1, "the rest": 5}, "states_at_the_fermi_level_per_eV_per_atom_of_its_element": {"Zr 4d": 0.34, "Sn 5s": 0.004, "Sn 5p": 0.045}}, "structure": {"cell": {"a": 7.45, "b": 4.302, "c": 5.74}, "sites": [["Zr", "4c", 0.1813, 0.25, 0.1409], ["Sn", "4c", 0.0485, 0.25, 0.6664]], "relaxed_in": "r²SCAN", "starting_structure": "a calculated one from the Alexandria database"}, "ground_state": {"method": "r²SCAN", "program": "our DFT code", "energy_above_hull_meV_per_atom": 88, "magnetic_order": "none"}, "notes_on_the_results": {"notes": ["Within 1.5 eV of the Fermi level the density of states, per eV and atom and averaged over about 0.1 eV, is highest (1.09) at the lower end of that range. Within 1.5 eV of the Fermi level it is lowest (0.14) at −0.05 eV."]}, "run_times": {"this_property": ["Our DFT code, r²SCAN single point with density of states (8 atoms, 240 k-points, 1,620-point k-mesh for the density of states): 26 s on 16 vCPUs (Intel Xeon)."]}}